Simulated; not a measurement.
{"formula": "Ta2V3Al", "space_group": "R-3m", "property": "plasma frequency and Fermi velocity", "method": {"name": "r²SCAN", "program": "The DFT code and BoltzTraP2 26.3.1", "known_error": "In our tests on 28 metals, its plasma frequencies missed the measured ones by 13% in the median and were mostly too high, most of all in the magnets Fe and FeSn, at 1.7 and 2.6 times the measured."}, "notes": ["BoltzTraP2 interpolated the bands from 1834 irreducible k-points. The sums over the Fermi surface are at 300 K, without spin–orbit coupling. The plasma frequency is Drude's, unscreened. All electrons are taken to have one mean free path λ, which isn't calculated. Correlations that make electrons heavier are left out."], "values": {"plasma_frequency_eV": 3.89, "rms_fermi_velocity_1e5_m_per_s": 3.09, "resistivity_times_mean_free_path_1e-16_ohm_m2": 10.5, "lowest_plasma_frequency_eV": 3.86, "highest_plasma_frequency_eV": 3.9, "resistivity_times_mean_free_path_along_best_axis_1e-16_ohm_m2": 10.2, "resistivity_times_mean_free_path_along_worst_axis_1e-16_ohm_m2": 11.0}, "structure": {"cell": {"a": 4.903, "c": 13.012}, "sites": [["Ta", "6c", 0, 0, 0.3749], ["V", "9d", 0.5, 0, 0.5], ["Al", "3a", 0, 0, 0]], "relaxed_in": "r²SCAN", "starting_structure": "a calculated one from the Alexandria database"}, "ground_state": {"method": "r²SCAN", "program": "dft", "energy_above_hull_meV_per_atom": 78, "magnetic_order": "none"}, "notes_on_the_results": {"notes": ["The plasma frequency is 3.90 eV in the ab plane and 3.86 along c, with a root mean square of 3.89. On their own k-mesh, these sums have 0.91 states per eV and atom at the Fermi level.", "The resistivity times λ is 10.2 × 10⁻¹⁶ Ω m² in the ab plane and 11.0 along c, with a harmonic mean of 10.5."]}, "run_times": {"this_property": ["r²SCAN single point with band energies, 5 runs (6 atoms, 8×8×8 k-mesh): from 10 s (bands at 111 k-points) to 15 s (bands at 320 k-points) on 4 vCPUs (AMD EPYC), summing to 62 s.", "r²SCAN single point with band energies, 2 runs (6 atoms, 8×8×8 k-mesh): 6 s (bands at 670 k-points) and 13 s (bands at 1,834 k-points) on 16 vCPUs (AMD EPYC).", "BoltzTraP2, band interpolation and Boltzmann transport, 4 runs (6 atoms, 5 bands): from 5 s (111 irreducible k-points) to 26 s (1,834 irreducible k-points) on 4 vCPUs (AMD EPYC), summing to 44 s.", "Together these used 12 vCPU-minutes."]}}